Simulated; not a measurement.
{"material": "ZnO with Li on 16.7% of the cation sites and Y on 16.7% of the cation sites, stress-free", "wanted": "its permittivity, stiffness and piezoelectric constants", "series": ["ZnO with 8 Li on cation sites and 8 X on cation sites, in a cell of 48 formula units, stress-free: the element X changes", "ZnO with n Li on cation sites and n Y on cation sites, in a cell of 48 formula units, stress-free: the number n changes"], "method": "Plane-wave PAW DFT in our DFT code, at 0 K, in a neutral periodic cell of 48 formula units, Zn32Li8Y8O48, with a smooth cutoff centred at 570 eV (510 in HSE06). Structures were searched with the learned potential PET-MAD, and relaxed on the forces of r²SCAN+rVV10. The cations are in one fixed quasi-random arrangement. The cell's a and c are relaxed, and it keeps its hexagonal shape. Values in r²SCAN, PBEsol, LDA and HSE06 are each relaxed again in that functional, on its own lattice. Gaps are between the last filled and the first empty level on four k-points that include Γ, after a search for lower electronic states. Optical permittivities and Born charges are by perturbation theory, on k-points that our DFT code refines. The ions' harmonic response, the stiffness and the Berry phases are by finite differences on a shifted 2×2×2 k-mesh, and in HSE06 on those four points.", "definitions": "Permittivities are relative and at fixed strain, stiffnesses are at fixed field, and piezoelectric constants are the proper ones. All are those of one domain, with no part from moving walls, hopping defects or a change of phase. Axis 3 is c, from a cation to the anion that it bonds along c, and the tensors are averaged about it. d33f = e33/C33 and e31f = e31 − e33·C13/C33 are a clamped film's, kt² = e33²/(e33² + ε₀·ε33·C33), and the sound speed is the longitudinal one at open circuit. The effective polar frequency is that at which one vibration with all the Born charges' strength would give the ions' part of the permittivity. The shifts are means along axis 3, for a field or a strain along it, and linearity is tested only there. Coordinations are Hoppe's effective ones.", "known_errors": ["Mean errors of r²SCAN+rVV10 against measurements at room temperature, with marks that were set beforehand: undoped wurtzites' stiffness, 5% on 15 values (mark 10%); undoped wurtzites' piezoelectric constants, 17% on 6 values (mark 20%); undoped wurtzites' static permittivity, 8% on 5 values (mark 15%); d33 in wurtzite alloys other than AlScN, 57% on 4 values (mark 30%), which misses; their gain in d33, 37% on 6 changes with doping (mark 50%); wurtzites' optical permittivity, 12% on 11 values (mark 10%) and 37% on 5 changes with doping (mark 50%), which misses.", "For ZnO and its alloys alone, the sizes were off by these amounts: static permittivity +12 to +18% (2 values); constants e +9 to +43% (3 values); constants d +71 to +122% (2 values); stiffness −19 to +14% (5 values); optical permittivity +13 to +20% (7 values).", "Most alloys' measured values are films' or resonators', and laboratories differ by up to about half, so that error may not all be the method's. Strained films, GaN's piezoelectric constants and hosts other than AlN, GaN and ZnO weren't checked against measurements.", "Against denser k-meshes, in three alloys, the semilocal permittivities, stiffnesses and e33 moved by 0.2% at most, and the shears' e by under 2%.", "In 8 polar cells VASP, along our DFT code's patterns of shifts, differed on average by 12.6% in the ions' part of ε33, 1.2% in e33 and 0.3% in C33.", "In 12 nitride alloys, the standard deviation between two or three quasi-random arrangements was 0 to 8% in e33, 1 to 12% in d33f and 0 to 5% in ε33."], "phases": {"wurtzite": {"static_permittivity_33": {"r²SCAN+rVV10": 12.67, "r²SCAN": 12.93, "PBEsol": 13.84, "LDA": 12.88, "HSE06": 12.93}, "static_permittivity_11": {"r²SCAN+rVV10": 10.01, "r²SCAN": 10.05, "PBEsol": 10.68, "LDA": 10.3, "HSE06": 9.72}, "optical_permittivity_33": {"r²SCAN+rVV10": 3.97, "r²SCAN": 3.93, "PBEsol": 4.41, "LDA": 4.35, "HSE06": 3.58}, "optical_permittivity_11": {"r²SCAN+rVV10": 3.93, "r²SCAN": 3.89, "PBEsol": 4.33, "LDA": 4.29, "HSE06": 3.55}, "e33_C_per_m2": {"r²SCAN+rVV10": 1.67, "r²SCAN": 1.6, "PBEsol": 1.59, "LDA": 1.6, "HSE06": 1.53}, "e31_C_per_m2": {"r²SCAN+rVV10": -0.55, "r²SCAN": -0.5, "PBEsol": -0.5, "LDA": -0.54, "HSE06": -0.45}, "e15_C_per_m2": {"r²SCAN+rVV10": -0.43, "r²SCAN": -0.39, "PBEsol": -0.4, "LDA": -0.45, "HSE06": -0.35}, "d33_pm_per_V": {"r²SCAN+rVV10": 22.7, "r²SCAN": 20.7, "PBEsol": 20.9, "LDA": 19.9, "HSE06": 19.2}, "d31_pm_per_V": {"r²SCAN+rVV10": -10.2, "r²SCAN": -9.1, "PBEsol": -9.2, "LDA": -9.2, "HSE06": -7.9}, "d15_pm_per_V": {"r²SCAN+rVV10": -11.7, "r²SCAN": -10.4, "PBEsol": -11.3, "LDA": -12.4, "HSE06": -8.6}, "d33f_pm_per_V": {"r²SCAN+rVV10": 10.87, "r²SCAN": 10.56, "PBEsol": 10.72, "LDA": 9.63, "HSE06": 10.57}, "e31f_C_per_m2": {"r²SCAN+rVV10": -1.52, "r²SCAN": -1.4, "PBEsol": -1.39, "LDA": -1.44, "HSE06": -1.28}, "thickness_coupling_kt2_percent": {"r²SCAN+rVV10": 14.0, "r²SCAN": 12.9, "PBEsol": 12.2, "LDA": 11.9, "HSE06": 12.4}, "C33_GPa": {"r²SCAN+rVV10": 154, "r²SCAN": 152, "PBEsol": 149, "LDA": 166, "HSE06": 145}, "C11_GPa": {"r²SCAN+rVV10": 148, "r²SCAN": 150, "PBEsol": 146, "LDA": 153, "HSE06": 153}, "C12_GPa": {"r²SCAN+rVV10": 104, "r²SCAN": 101, "PBEsol": 97, "LDA": 105, "HSE06": 96}, "C13_GPa": {"r²SCAN+rVV10": 89, "r²SCAN": 85, "PBEsol": 83, "LDA": 93, "HSE06": 79}, "C44_GPa": {"r²SCAN+rVV10": 37, "r²SCAN": 38, "PBEsol": 36, "LDA": 37, "HSE06": 41}, "sound_speed_along_c_km_per_s": {"r²SCAN+rVV10": 5.89, "r²SCAN": 5.85, "PBEsol": 5.74, "LDA": 5.95, "HSE06": 5.73}, "gap_eV": {"r²SCAN+rVV10": 1.92, "r²SCAN": 1.95, "PBEsol": 1.45, "LDA": 1.54, "HSE06": 3.11}, "lattice_constants_A": {"r²SCAN+rVV10": [3.331, 5.066], "r²SCAN": [3.342, 5.087], "PBEsol": [3.333, 5.08], "LDA": [3.289, 5.022], "HSE06": [3.356, 5.095]}, "what_explains_them_in_r²SCAN+rVV10": {"c_over_a": 1.521, "mean_u": 0.3968, "least_and_most_buckling_of_a_column_A": [0.32, 0.71], "volume_per_cation_site_A3": 24.34, "density_g_per_cm3": 5.154, "by_element": {"Zn": {"coordination": 3.9, "bond_A": 1.973, "bader_charge_e": 1.27, "born_charge_11_33_e": [2.03, 2.07], "shift_against_O_pm_per_MV_per_cm": 0.45, "shift_against_O_pm_per_percent_of_strain": 1.44}, "Li": {"coordination": 3.8, "bond_A": 1.979, "bader_charge_e": 0.89, "born_charge_11_33_e": [1.01, 1.06], "shift_against_O_pm_per_MV_per_cm": 0.6, "shift_against_O_pm_per_percent_of_strain": 1.2}, "Y": {"coordination": 4.4, "bond_A": 2.176, "bader_charge_e": 2.16, "born_charge_11_33_e": [3.46, 3.71], "shift_against_O_pm_per_MV_per_cm": 0.78, "shift_against_O_pm_per_percent_of_strain": 1.8}, "O": {"coordination": 3.9, "bond_A": 2.003, "bader_charge_e": -1.35, "born_charge_11_33_e": [-2.1, -2.18]}}, "largest_shear_stress_that_the_held_shape_leaves_GPa": 0.8, "effective_polar_frequency_11_33_per_cm": [352, 305], "ions'_part_of_the_permittivity_33": {"linear": 8.7, "between fields of ±1 MV/cm": 8.71}, "with_the_ions_clamped": {"e33_C_per_m2": -0.45, "C33_GPa": 270}, "ions'_part_of_e33_C_per_m2": {"linear": 2.13, "between strains of ±0.5%": 2.13}}}}, "changes": {"from": "ZnO, stress-free", "the wurtzite phase's static permittivity along c": {"r²SCAN+rVV10": 3.15, "r²SCAN": 3.28, "PBEsol": 2.98, "LDA": 2.77, "HSE06": 3.89, "methods_agree_on_the_sign": "yes"}, "the wurtzite phase's e33, in C/m²": {"r²SCAN+rVV10": 0.34, "r²SCAN": 0.34, "PBEsol": 0.34, "LDA": 0.28, "HSE06": 0.37, "methods_agree_on_the_sign": "yes"}, "the wurtzite phase's d33 with its plane clamped, in pm/V": {"r²SCAN+rVV10": 4.92, "r²SCAN": 4.85, "PBEsol": 4.97, "LDA": 4.12, "HSE06": 5.27, "methods_agree_on_the_sign": "yes"}, "the wurtzite phase's thickness coupling kt², in %": {"r²SCAN+rVV10": 5.4, "r²SCAN": 5.1, "PBEsol": 5.3, "LDA": 4.4, "HSE06": 5.3, "methods_agree_on_the_sign": "yes"}, "the wurtzite phase's C33, in GPa": {"r²SCAN+rVV10": -69, "r²SCAN": -69, "PBEsol": -68, "LDA": -73, "HSE06": -74, "methods_agree_on_the_sign": "yes"}}, "r²SCAN+rVV10_structure_of_the_wurtzite_phase": {"cell_A": [[9.994, 0.0, 0.0], [0.0, 11.54, 0.0], [0.0, 0.0, 10.132]], "fractional_positions": {"Zn": "0.9714 0.0044 0.0020; 0.1633 0.2270 0.0021; 0.0013 0.1597 0.2509; 0.9957 0.9963 0.5057; 0.1521 0.2446 0.4953; 0.9889 0.1716 0.7485; 0.1864 0.3953 0.7491; 0.0036 0.6725 0.2636; 0.1594 0.9304 0.2490; 0.9983 0.4962 0.5255; 0.9914 0.6672 0.7336; 0.1844 0.0157 0.7932; 0.3249 0.1724 0.2576; 0.5090 0.3935 0.2494; 0.5067 0.2439 0.5238; 0.3384 0.4848 0.0174; 0.4978 0.7624 0.9859; 0.4886 0.9321 0.2563; 0.5324 0.7469 0.5068; 0.4947 0.9224 0.7548; 0.8176 0.2307 0.0000; 0.6544 0.1522 0.2477; 0.6569 0.9884 0.4951; 0.8224 0.2345 0.5055; 0.6676 0.1473 0.7474; 0.8145 0.4068 0.7458; 0.6559 0.4955 0.9838; 0.8299 0.9210 0.2487; 0.6695 0.5012 0.5188; 0.8423 0.7507 0.4993; 0.6627 0.6739 0.7650; 0.8342 0.9164 0.7580", "Li": "0.1655 0.4052 0.2460; 0.3271 0.0006 0.0152; 0.3338 0.0296 0.4828; 0.3317 0.1687 0.7121; 0.5005 0.4190 0.7507; 0.3481 0.6344 0.7704; 0.6599 0.9837 0.0030; 0.8347 0.7612 0.9946", "Y": "0.0014 0.4907 0.9662; 0.1582 0.7677 0.9541; 0.2657 0.8171 0.5743; 0.4810 0.2306 0.9539; 0.3210 0.6720 0.2290; 0.3304 0.4847 0.4844; 0.8513 0.4054 0.2618; 0.6740 0.6716 0.2159", "O": "0.9909 0.0019 0.1965; 0.1577 0.2462 0.1937; 0.9874 0.1624 0.4451; 0.1381 0.4089 0.4381; 0.0007 0.0045 0.7010; 0.1546 0.2413 0.6878; 0.9886 0.1712 0.9440; 0.1884 0.3969 0.9470; 0.0104 0.5100 0.1826; 0.1465 0.7657 0.1822; 0.9949 0.6532 0.4554; 0.1614 0.9285 0.4422; 0.9973 0.4877 0.7254; 0.1753 0.7274 0.7373; 0.9786 0.6692 0.9337; 0.1516 0.9474 0.9604; 0.3265 0.0094 0.2053; 0.4951 0.2382 0.1804; 0.3343 0.1924 0.4507; 0.5252 0.4043 0.4459; 0.3272 0.9834 0.6721; 0.5047 0.2440 0.7187; 0.2988 0.1422 0.9074; 0.4948 0.4172 0.9443; 0.3411 0.4837 0.2241; 0.4961 0.7694 0.1912; 0.3503 0.6717 0.4456; 0.4865 0.9051 0.4525; 0.3336 0.4866 0.6917; 0.4909 0.7471 0.6982; 0.3349 0.6544 0.9914; 0.4790 0.9186 0.9433; 0.6606 0.9914 0.2020; 0.8254 0.2321 0.1972; 0.6584 0.1576 0.4461; 0.8313 0.4089 0.4726; 0.6650 0.9880 0.6887; 0.8213 0.2450 0.6978; 0.6679 0.1446 0.9422; 0.8142 0.3996 0.9518; 0.6682 0.4834 0.1913; 0.8527 0.7586 0.1938; 0.6778 0.6576 0.4360; 0.8298 0.9134 0.4473; 0.6656 0.5089 0.7104; 0.8261 0.7491 0.6937; 0.6609 0.6654 0.9709; 0.8248 0.9142 0.9457"}}, "run_times": ["one phase's search with PET-MAD, and its r²SCAN+rVV10 relaxations in our DFT code, 2 runs (96 atoms): 158 to 292 s each on 8 vCPUs (AMD EPYC, Intel Xeon).", "r²SCAN+rVV10 relaxations and responses to fields and strains, for 1 phase, in our DFT code (96 atoms): 8,695 s on 16 vCPUs (AMD EPYC).", "the phases relaxed again in r²SCAN, in our DFT code, with steps from PET-MAD (96 atoms): 60 s on 8 vCPUs (Intel Xeon).", "r²SCAN relaxations and responses to fields and strains, for 1 phase, in our DFT code (96 atoms): 6,943 s on 16 vCPUs (Intel Xeon).", "the phases relaxed again in PBEsol, in our DFT code, with steps from PET-MAD (96 atoms): 72 s on 8 vCPUs (Intel Xeon).", "PBEsol relaxations and responses to fields and strains, for 1 phase, in our DFT code (96 atoms): 5,804 s on 16 vCPUs (Intel Xeon).", "the phases relaxed again in LDA, in our DFT code, with steps from PET-MAD (96 atoms): 150 s on 8 vCPUs (Intel Xeon).", "LDA relaxations and responses to fields and strains, for 1 phase, in our DFT code (96 atoms): 2,907 s on 16 vCPUs (Intel Xeon).", "HSE06 relaxations and responses to fields and strains, for 1 phase, in our DFT code (96 atoms): 12,029 s on 16 vCPUs (Intel Xeon)."]}